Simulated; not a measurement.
{"material": "amorphous Si₇₇B₂₃ oxynitride with 77% N", "nominal_atomic_percent": {"B": 9.74, "N": 44.39, "O": 13.26, "Si": 32.61}, "how_its_cells_were_made": "The learned potential PET-MAD-S 1.6 cooled 6 melts of about 98 atoms (starting temperature 3700 to 4200 K) at 100 to 120 K/ps, with its pressure corrected to DFT's, to 45% of their starting temperature, and then to 300 K in a few ps. VASP, in r²SCAN+rVV10 without spin, then relaxed each glass's atoms and volume at 0 K. Springs kept the hot anions from pairing. So fast a quench leaves more disorder than a real glass has, and the composition may really crystallise or unmix.", "cell": "Number 4 of 6. One cell's values scatter about the glass's.", "atoms_in_the_cell": {"B": 9, "N": 43, "O": 13, "Si": 32}, "structure": {"method": "A learned potential's quench, last relaxed in r²SCAN+rVV10 by our DFT code.", "cubic_cell_side_angstrom": 10.212, "positions_angstrom": {"B": [[3.35, 2.89, 8.74], [1.79, 7.39, 5.37], [6.45, 0.54, 7.14], [1.43, 9.96, 3.08], [0.29, 2.11, 0.56], [0.36, 1.26, 4.69], [7.12, 3.98, 8.45], [0.22, 3.71, 2.88], [4.06, 6.1, 4.27]], "N": [[9.16, 7.27, 1.71], [3.8, 4.3, 8.52], [6.32, 3.5, 3.67], [9.01, 9.87, 0.98], [2.68, 9.87, 3.74], [5.41, 0.72, 3.03], [0.44, 7.32, 4.63], [9.6, 5.44, 9.91], [1.21, 6.29, 1.93], [9.32, 1.15, 5.41], [5.01, 6.82, 9.77], [3.53, 5.16, 3.34], [4.05, 1.87, 9.45], [8.22, 3.36, 7.73], [4.59, 6.33, 7.1], [9.32, 6.09, 7.18], [2.13, 2.45, 8.09], [0.04, 0.94, 7.93], [6.49, 7.84, 7.18], [9.05, 8.74, 6.73], [8.08, 1.66, 3.01], [5.43, 6.07, 4.71], [7.85, 0.45, 7.82], [9.37, 2.46, 9.9], [5.39, 0.16, 7.88], [0.68, 8.16, 9.78], [6.5, 8.62, 1.41], [3.51, 2.49, 3.64], [2.8, 4.11, 5.89], [4.46, 9.61, 0.38], [0.3, 3.26, 1.5], [8.07, 7.85, 9.34], [6.67, 0.65, 5.63], [0.43, 0.77, 3.31], [2.57, 9.76, 8.5], [1.12, 0.92, 0.24], [5.09, 8.69, 4.7], [1.01, 8.92, 2.21], [7.06, 5.42, 8.51], [1.43, 7.74, 6.76], [1.55, 1.67, 5.39], [3.06, 7.18, 4.71], [3.89, 7.54, 2.15]], "O": [[3.22, 5.19, 0.71], [6.44, 1.15, 0.54], [2.53, 6.74, 8.92], [6.35, 3.2, 9.22], [5.04, 3.06, 1.44], [1.21, 3.91, 3.74], [9.19, 4.04, 3.42], [5.44, 3.9, 6.26], [4.16, 0.86, 5.56], [0.16, 3.74, 6.35], [8.32, 9.58, 3.68], [7.82, 4.78, 5.48], [7.81, 3.96, 1.33]], "Si": [[5.07, 2.49, 2.95], [0.28, 7.46, 2.88], [8.1, 8.37, 0.88], [2.91, 6.07, 2.03], [1.6, 3.01, 6.53], [4.94, 8.0, 0.81], [1.54, 0.94, 8.73], [10.0, 7.4, 6.28], [3.67, 8.43, 3.68], [5.37, 7.4, 5.88], [0.19, 6.7, 0.58], [6.27, 4.56, 5.01], [9.23, 3.96, 0.52], [7.84, 3.32, 2.84], [9.08, 0.34, 2.55], [5.48, 2.37, 0.04], [7.74, 8.78, 7.89], [9.34, 0.17, 6.78], [5.84, 6.63, 8.28], [5.35, 0.14, 4.73], [8.56, 6.23, 8.74], [7.93, 0.77, 4.51], [3.65, 5.73, 9.47], [4.11, 4.67, 6.87], [1.86, 8.14, 8.43], [4.19, 0.14, 9.02], [8.85, 1.87, 8.44], [8.96, 4.47, 6.61], [0.5, 9.53, 0.65], [2.95, 1.16, 4.57], [5.75, 10.2, 1.45], [2.75, 3.92, 4.14]]}}, "density": {"method": "The volume that VASP's r²SCAN+rVV10 gave after the learned potential's quench.", "known_error": "It was 4% from the measured density (root mean square) in 45 oxide glasses and dense films.", "g_per_cm3": 2.82}, "thermal_conductivity": {"method": "Calculated by the harmonic theory of Allen and Feldman, in r²SCAN+rVV10 without spin, by our plane-wave PAW DFT code. That relaxed the cell's atoms again at its volume, to 0.003 eV/Å, and found its force constants by perturbation theory, at 500 eV and Γ. They were interpolated to 4×4×4 wavevectors, with the long-ranged forces of the Born charges. A mode's diffusivity sums its couplings to the others by the heat flux, and we gave that sum's delta function a Gaussian's standard deviation of 2 meV, which is four spacings of the lower half of the modes. The modes have Bose–Einstein statistics, and the structure is frozen at every temperature. Anharmonicity, the long free paths of sound waves, any electrons' heat and a film's interfaces are left out.", "known_error": "It usually reads low, and it failed its check on films. For about 55 bulk oxide glasses at room temperature, it gave a median 0.8 of the measured value, and 0.65 to 1.1 for eight in ten. About a quarter of those were measured as diffusivities, which we multiplied by our own heat capacities. For 19 oxide and nitride films the median was 0.8 too, but that range was 0.5 to 1.6, and it predicted the changes between one laboratory's films no better than assuming none. In–Zn and In–Ga–Zn oxides read 0.45 to 0.75, and no oxide of Hf or Zr could be checked. Other temperatures are nearly unchecked, and the cold values can be much lower still, as Si₃N₄'s was at 100 K.", "cautions": ["Some of these results are doubtful; see the notes after them."], "at_300_k_w_per_m_k": 1.27, "along_x_y_and_z_at_300_k_w_per_m_k": [1.34, 1.18, 1.27], "by_temperature_w_per_m_k": {"100 K": 0.45, "150 K": 0.733, "200 K": 0.958, "250 K": 1.13, "300 K": 1.27, "400 K": 1.45, "500 K": 1.57, "600 K": 1.64}, "notes_on_the_results": {"cautions": ["In this cell, halving or doubling the Gaussian changes the value at 100 K by 15%."]}}, "dielectric_response": {"method": "Perturbation theory in r²SCAN+rVV10 by our DFT code, on a shifted 2×2×2 mesh, with the ions' part from the harmonic modes at Γ. One soft mode can dominate that part in a cell.", "known_error": "These weren't themselves checked against measurements. In 356 oxide cells both constants were a median 2% above those of a method in VASP, whose static constant erred by about 25% against measured oxides. That one was 1.6 to 1.8 times too high for five of nine films with much La or Zr, and only 0.4 to 0.6 of the four highest measured constants, those of Nb₂O₅, SrTa₂O₆, LaLuO₃ and a bismuth borate.", "electronic_dielectric_constant": 3.63, "static_dielectric_constant": 6.96, "mean_born_charges_e": {"B": 2.16, "N": -2.33, "O": -1.89, "Si": 3.29}}, "run_times": ["r²SCAN+rVV10 relaxation, perturbation theory with a field and Allen–Feldman sums in our DFT code (97 atoms): 337 s on 16 vCPUs (AMD EPYC)."]}